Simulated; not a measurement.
{"formula": "Ag3RuCl8", "space_group": "R-3m", "property": "band gap", "method": {"name": "HSE06, without phonons or spin–orbit coupling", "program": "dft", "known_error": "In our one test on a magnet of a 4d or 5d metal HSE06's gap was about 2 eV wider than the measured one, and in 44 magnetic insulators of 3d metals it missed by 0.7 eV on average."}, "notes": ["Whether the gap is direct is judged in the zone of the magnetic cell, which is twice as large as the crystal's primitive cell and folds its bands.", "The remaining notes are on the crystal's structure and ground state.", "Without a U, r²SCAN+rVV10 can turn an insulating oxide or halide with moments into a metal.", "r²SCAN+rVV10 can give a metal moments that are too large, or that the real one lacks, and can choose the wrong order."], "caution": "Some of these results are doubtful; see the notes after them.", "values": {"band_gap_eV": 0.07, "gap_type": "indirect", "least_direct_gap_eV": 0.16}, "structure": {"cell": {"a": 7.784, "c": 16.11}, "sites": [["Ag", "9d", 0.5, 0, 0.5], ["Ru", "3b", 0, 0, 0.5], ["Cl", "6c", 0, 0, 0.2349], ["Cl", "18h", 0.1405, 0.8595, 0.5838]], "relaxed_in": "r²SCAN+rVV10", "starting_structure": "a guess, made by putting other elements into another crystal's structure, and relaxing or resizing it with learned potentials"}, "ground_state": {"method": "r²SCAN+rVV10", "program": "dft", "energy_above_hull_meV_per_atom": 1, "band_gap_eV": 0.0, "magnetic_order": "antiferromagnetic"}, "notes_on_the_results": {"notes": ["HSE06's state is the lower of two that were found with the d or f orbitals filled differently, by 5 meV per atom.", "The remaining notes are on the crystal's structure and ground state.", "Learned potentials relaxed some other structures of this formula and put them higher, and DFT didn't calculate them, so one may still be lower.", "The ground state leaves out spin–orbit coupling, which is strong on Ru, and can change or remove the moments, and with them the order and any gap."]}, "run_times": {"this_property": ["HSE06 single point with band energies, 3 runs (24 atoms, 36 k-points, spin-polarised): from 3.2 min to 8.6 min (both of those: bands at 2 k-points) on 32 vCPUs (Intel Xeon), summing to 16 min.", "PBEsol+U single point, 9 runs (24 atoms, 4 k-points, spin-polarised): 24 s to 5.9 min each on 4 vCPUs (Intel Xeon), summing to 22 min.", "PBEsol+U search for the lowest filling of the orbitals (24 atoms, 4 k-points, spin-polarised, light settings): 7.7 min on 16 vCPUs (Intel Xeon).", "PBEsol+U single point (24 atoms, 4 k-points, spin-polarised): 43 s on 4 vCPUs (Intel Xeon).", "Together these used 12 vCPU-hours."]}}